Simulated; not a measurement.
{"formula": "Ba2Ni3Ga5", "space_group": "Ibam", "property": "electric field gradients and quadrupole couplings", "method": {"name": "r²SCAN", "program": "our DFT code", "known_error": "In our tests on 74 crystals, 83 quadrupole couplings of various elements lay typically 10% from the measured ones, and within 25% four times in five, though small ones can be far off."}, "notes": ["The gradients are for atoms at rest. Vzz is the tensor's principal value of largest size. A coupling is the size of eQVzz/h, for the isotope's tabulated quadrupole moment Q (Stone, IAEA, INDC(NDS)-0833, 2021). A site's number counts its element's sites in the structure's order."], "caution": "Some of these results are doubtful; see the notes after them.", "values": {"sites": {"Ba": {"Vzz_1e21_V_per_m2": -5.47, "asymmetry": 0.41, "isotope": "137Ba", "quadrupole_coupling_size_MHz": 31.2, "highest_NQR_line_MHz": 16.0}, "Ni1": {"Vzz_1e21_V_per_m2": 1.61, "asymmetry": 0.03, "isotope": "61Ni", "quadrupole_coupling_size_MHz": 6.31, "highest_NQR_line_MHz": 3.15}, "Ni2": {"Vzz_1e21_V_per_m2": -2.13, "asymmetry": 0.87, "isotope": "61Ni", "quadrupole_coupling_size_MHz": 8.36, "highest_NQR_line_MHz": 4.67}, "Ga1": {"Vzz_1e21_V_per_m2": -2.08, "asymmetry": 0.99, "isotope": "69Ga", "quadrupole_coupling_size_MHz": 8.58, "highest_NQR_line_MHz": 4.94}, "Ga2": {"Vzz_1e21_V_per_m2": 2.9, "asymmetry": 0.19, "Vzz_axis": "at 65° to its shortest bond (to Ni)", "isotope": "69Ga", "quadrupole_coupling_size_MHz": 12.0, "highest_NQR_line_MHz": 6.03}, "Ga3": {"Vzz_1e21_V_per_m2": 4.69, "asymmetry": 0.24, "Vzz_axis": "at 80° to its shortest bond (to Ni)", "isotope": "69Ga", "quadrupole_coupling_size_MHz": 19.4, "highest_NQR_line_MHz": 9.79}}}, "structure": {"cell": {"a": 11.189, "b": 12.519, "c": 5.792}, "sites": [["Ba", "8j", 0.231, 0.3634, 0], ["Ni", "4a", 0, 0, 0.25], ["Ni", "8j", 0.0846, 0.6363, 0], ["Ga", "4b", 0.5, 0, 0.25], ["Ga", "8g", 0, 0.2242, 0.25], ["Ga", "8j", 0.1321, 0.0952, 0]], "relaxed_in": "r²SCAN", "starting_structure": "a guess, made by putting other elements into a known structure and scaling its cell"}, "ground_state": {"method": "r²SCAN", "program": "our DFT code", "energy_above_hull_meV_per_atom": 154, "magnetic_order": "none"}, "notes_on_the_results": {"notes": ["By Löwdin's projections, Ga1's p orbital along the axis of Vzz holds 0.74 electrons, and the two across it 0.73 each on average; Ga2's p orbital along the axis of Vzz holds 0.66 electrons, and the two across it 0.76 each on average; Ga3's p orbital along the axis of Vzz holds 0.69 electrons, and the two across it 0.75 each on average. These counts move charge from anions to cations, so they compare only between sites with like neighbours, and to about 0.03 electron. In our tests an imbalance of under 0.2 electron followed the gradient poorly.", "The gradient at Ni1 and Ni2 is less sure than the known error says. In our repeats of gradients over 0.3 × 10²¹ V/m² that passed our other checks, our DFT code's and VASP's sizes differed by over a quarter at 17 of 48 sites of Ni and 12 of 44 of Ir, against 4% of all others.", "At Ba, Ni1 and Ni2, a coarser mesh of k-points may change the gradient by up to a quarter, or by 0.04 × 10²¹ V/m² where it is small.", "Where the asymmetry is near 1, Vzz's sign and axis say little."]}, "run_times": {"this_property": ["Our DFT code, r²SCAN single point with electric field gradients, 2 runs (20 atoms): 52 s (288 k-points) and 82 s (540 k-points) on 16 vCPUs (Intel Xeon).", "Our DFT code, r²SCAN single point (20 atoms, 288 k-points): 51 s on 16 vCPUs (Intel Xeon).", "Together these used 49 vCPU-minutes."]}}